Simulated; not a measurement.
{"formula": "Sr3ZnCoO6", "space_group": "C2/c", "property": "pair of antisites", "of": {"defect": "two of Co, Sr and Zn on each other's sites", "charge": 0}, "method": {"name": "r²SCAN+U (U = 2.3 eV on Co) supercell, relaxed in a fixed cell", "program": "dft", "known_error": "It wasn't checked against measurement; in our tests larger cells changed it by up to 0.52 eV, and may change it by more where the two atoms aren't neighbours or leave their sites."}, "notes": ["Only the neutral defect was calculated, though in a crystal with a gap a charged one may cost less.", "The remaining notes are on the crystal's structure and ground state.", "The crystal's structure is within 0.1 Å of space group R-3c.", "In our tests on oxides, the gap in r²SCAN with a U missed measured ones by 0.5 eV on average, and was about as often too wide as too narrow.", "r²SCAN+U can choose the wrong magnetic order, or give one to a crystal that really has none.", "With a U, an order of the d orbitals can distort a crystal far more than it really does."], "caution": "The crystal's structure or ground state is in some doubt; see the notes after the results.", "values": {"energy_to_exchange_two_nearby_atoms_eV": null}, "structure": {"cell": {"a": 9.02, "b": 9.495, "c": 6.632, "beta": 93.65}, "sites": [["Sr", "4e", 0, 0.1143, 0.25], ["Sr", "8f", 0.1827, 0.4318, 0.3858], ["Zn", "4e", 0, 0.7476, 0.25], ["Co", "4c", 0.25, 0.25, 0], ["O", "8f", 0.0702, 0.3441, 0.0441], ["O", "8f", 0.1321, 0.0929, 0.9143], ["O", "8f", 0.2231, 0.3151, 0.7237]], "relaxed_in": "r²SCAN+U (U = 2.3 eV on Co)", "starting_structure": "a measured one from the Crystallography Open Database"}, "ground_state": {"method": "r²SCAN+U", "program": "dft", "energy_above_hull_meV_per_atom": 0, "magnetic_order": "antiferromagnetic", "kind_of_order_is_decided_in_this_method": false}, "notes_on_the_results": {"notes": ["Its energy isn't settled. It changes how the orbitals are filled over 5.1 Å away, so the supercell has left the crystal's state. In a supercell of 88 atoms that repeats every 10.8 Å, the calculation gave 1.63 eV for the exchange of Co–Zn (2.71 Å). The cell's net moment changed by 6.00 μB. A lone swap's energy in this crystal may be very different, so nothing here counts as a value. A learned potential (PET-OMat) gave DFT its first guess.", "The remaining notes are on the crystal's structure and ground state.", "The crystal's relaxation began in space group R-3c with 22 atoms in the primitive cell, and didn't keep that symmetry.", "The magnetic order is undecided, since the lowest states are too close to rank with confidence."]}, "run_times": {"this_property": ["The learned potential PET-OMat, relaxations of a supercell with an antisite pair (88 atoms, 8 defect positions): 61 s on 16 vCPUs (Intel Xeon).", "r²SCAN+U relaxation in a fixed cell, 3 runs (88 atoms, 4 k-points, spin-polarised): from 2.7 min (5 steps) to 3.4 min (6 steps) on 16 vCPUs (AMD EPYC), summing to 9.3 min.", "r²SCAN+U single point, 4 runs (spin-polarised): from 17 s (22 atoms, 64 k-points) to 2.8 min (88 atoms, 16 k-points) on 16 vCPUs (AMD EPYC), summing to 6.9 min.", "r²SCAN+U single point (22 atoms, 16 k-points, spin-polarised): 17 s on 4 vCPUs (AMD EPYC).", "Together these used 4.6 vCPU-hours.", "Its runs, timed or not, include those on the perfect crystal."]}}